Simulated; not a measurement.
{"formula": "HfFeAl", "space_group": "Imma", "property": "optical response and colour of a metal", "method": {"name": "r²SCAN", "program": "dft", "known_error": "In our tests on 21 metals, its reflectance near 633 nm missed the measured one by 4 percentage points in the median, but by 19 to 28 in copper, TiN and AuAl₂, and in an earlier test by 38 in VN."}, "notes": ["The spectrum is that of independent particles, without local fields or spin–orbit coupling. The free electrons' damping isn't calculated, but taken as 0.1 eV. The transitions between bands are smeared by 0.1 eV, and their lifetimes, which would smooth peaks and dips, are left out.", "A reflectance is a flat surface's at normal incidence, and the colour is that of its mirror reflection in daylight. They and ε are means over polarisations. The film is free-standing and has that mean ε, and the sunlight is AM1.5G. The sphere is far smaller than the wavelength, and a value for a range is a mean over photon energy.", "These are the figures of the magnetic order that is given, and can change much with that order. The plasma energy and colour can be far off if the moments are false.", "The lowest plasmon is taken as the first energy at which ε₁ rises through zero with an ε₂ under 2, or under 5 if that zero is sharp. The strongest peak of energy loss can lie far higher. Over 8 eV ε₁ often grazes zero, so the plasmon can be many eV wide, and another zero could have counted. Its energy hasn't been tested against measurement.", "The remaining notes are on the crystal's structure and ground state.", "r²SCAN puts the magnetic metals Cr, Fe and Co too low in energy beside many of their compounds, so one that has been made can seem unstable, most of all where that element is among its competing phases.", "r²SCAN can give a metal moments that are too large, or that the real one lacks, and can choose the wrong order."], "values": {"unscreened_plasma_energy_of_free_electrons_eV": 3.93, "least_unscreened_plasma_energy_over_polarisations_eV": 3.11, "polarisation_of_plasmon_and_onset": "along c", "lowest_plasmon_eV": 18.23, "interband_onset_eV": null, "reflectance_percent": {"450 nm": 50, "550 nm": 52, "633 nm": 55, "650 nm": 55}, "permittivity_at_633_nm": {"ε1": -0.88, "ε2": 20}, "interband_ε2": {"0.5 eV": 48, "0.75 eV": 44, "1 eV": 34, "1.25 eV": 29, "1.5 eV": 25, "2 eV": 20, "3 eV": 13, "5 eV": 7.3}, "plasmonic_quality_−ε1/ε2_at_633_nm": 0.04, "colour_CIELAB": {"L*": 78, "a*": 1, "b*": 2, "C*": 2}, "sunlight_absorbed_by_an_opaque_piece_percent": 42, "daylight_through_a_10_nm_film_percent": 25, "width_of_hyperbolic_range_eV": 0.0, "absorption_of_a_small_sphere_in_water_um2_per_um3": {"400 to 700 nm": 16, "700 to 1350 nm": 5.2}, "mean_interband_ε2_from_800_to_2500_nm": 35}, "structure": {"cell": {"a": 5.082, "b": 5.172, "c": 7.144}, "sites": [["Hf", "4e", 0, 0.25, 0.6196], ["Fe", "4c", 0.25, 0.25, 0.25], ["Al", "4a", 0, 0, 0]], "relaxed_in": "r²SCAN", "starting_structure": "a calculated one from the Alexandria database"}, "ground_state": {"method": "r²SCAN", "program": "dft", "energy_above_hull_meV_per_atom": 9, "magnetic_order": "ferromagnetic"}, "notes_on_the_results": {"notes": ["The free electrons' plasma energy is 3.93 eV (3.1 along a, 4.1 along b and 4.4 along c). The plasmon is given for light polarised along c, where the crystal conducts best. That polarisation's ε₁ first rises through zero at 3.76 eV, but with an ε₂ of 9.4 that is too damped to count as a plasmon. The lowest zero that is sharp, or has little loss, is the plasmon at 18.23 eV.", "For light polarised along c, the ε₂ of the transitions between bands is already over 1 at 0.3 eV, the lowest energy that is looked at, so no onset is given. A clear window, in which it stays under 1 just above the plasmon, is looked for only where the plasmon lies under 5 eV.", "At 633 nm, by axis, ε is 2.1 + 23i along a, −1.1 + 18i along b and −3.7 + 20i along c. Depending on the polarisation, it reflects 54% along a, 53% along b and 57% along c, a contrast of 5 points by the unrounded values.", "The absorption of a small sphere of it in water has no strong, clear peak between 0.5 and 5 eV, but rises to 60 μm² per μm³ by 5 eV. The sphere's plasmon needs ε₁ near −3.5 and a small ε₂.", "From 0.61 eV to 2.84 eV, ε₁ is negative for one polarisation and positive for another, and that is the widest of several such stretches. But to count as hyperbolic it has to be larger in size than ε₂ in both, and no such range is 0.05 eV wide. Within that stretch it comes nearest at 1.00 eV, where ε is 9.0 + 34i along a, −5.9 + 35i along b and −16 + 37i along c."]}, "run_times": {"this_property": ["r²SCAN single point with independent-particle optics (6 atoms, 1,024 k-points, 97 bands, k·p interpolation between the k-points, spin-polarised): 51 s on 16 vCPUs (AMD EPYC)."]}}